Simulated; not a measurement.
{"formula": "Fe2Rh4ZnAl", "space_group": "P4/mmm", "property": "Bader charges", "method": {"name": "r²SCAN, with Bader's analysis of the density", "program": "our DFT code", "known_error": "In our tests on over 100 crystals, our DFT code's and VASP's mean charges of an element differed by 0.01 e in the median, and by about 0.3 e at most, in perchlorates, where our DFT code's match a calculation with all the electrons."}, "notes": ["A Bader charge is not an oxidation state: in a salt it's usually smaller, and in an alloy it also counts how the atoms share the space.", "Our own script averages the atoms' charges, and gives any maximum of the density on a bond between two like atoms of a non-metal or metalloid to those atoms.", "Electrons between the atoms, as in an electride, count as an atom's unless the density has a maximum there.", "The remaining notes are on the crystal's structure and ground state.", "r²SCAN can give a metal moments that are too large, or that the real one lacks, and can choose the wrong order."], "structure": {"cell": {"a": 4.216, "c": 5.969}, "sites": [["Fe", "1a", 0, 0, 0], ["Fe", "1d", 0.5, 0.5, 0.5], ["Rh", "4i", 0, 0.5, 0.2474], ["Zn", "1b", 0, 0, 0.5], ["Al", "1c", 0.5, 0.5, 0]], "relaxed_in": "r²SCAN", "starting_structure": "a calculated one from the Open Quantum Materials Database"}, "values": {"mean_charges_e": {"Fe": 0.73, "Rh": -0.97, "Zn": 0.4, "Al": 2.0}, "mean_basin_volumes_Å3": {"Fe": 10.1, "Rh": 17.5, "Zn": 10.5, "Al": 5.3}}, "ground_state": {"method": "r²SCAN", "program": "our DFT code", "energy_above_hull_meV_per_atom": 0, "magnetic_order": "ferromagnetic"}, "run_times": {"this_property": ["Our DFT code, r²SCAN single point with Bader charges (8 atoms, 810 k-points, spin-polarised): 63 s on 4 vCPUs (AMD EPYC)."]}}